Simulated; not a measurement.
{"formula": "CsB9H14", "space_group": "P-1", "property": "Bader charges", "method": {"name": "r²SCAN, with Bader's analysis of the density", "program": "our DFT code", "known_error": "In our tests on over 100 crystals, our DFT code's and VASP's mean charges of an element differed by 0.01 e in the median, and by about 0.3 e at most, in perchlorates, where our DFT code's match a calculation with all the electrons."}, "notes": ["Sites are numbered by element in the order of the structure's list, and are given only where an element's atoms differ by 0.05 e or more.", "A Bader charge is not an oxidation state: in a salt it's usually smaller, and in an alloy it also counts how the atoms share the space.", "Our own script averages the atoms' charges, and gives any maximum of the density on a bond between two like atoms of a non-metal or metalloid to those atoms.", "The remaining notes are on the crystal's structure and ground state.", "The gap in r²SCAN is typically 20 to 30% too narrow, by our tests."], "structure": {"cell": {"a": 5.717, "b": 8.786, "c": 9.808, "alpha": 87.53, "beta": 83.55, "gamma": 81.73}, "sites": [["Cs", "2i", 0.0887, 0.2814, 0.2844], ["B", "2i", 0.1127, 0.1405, 0.7712], ["B", "2i", 0.1391, 0.3148, 0.8521], ["B", "2i", 0.177, 0.3044, 0.6691], ["B", "2i", 0.2571, 0.1292, 0.9183], ["B", "2i", 0.2838, 0.1142, 0.6148], ["B", "2i", 0.3508, 0.9951, 0.7698], ["B", "2i", 0.3819, 0.3851, 0.7531], ["B", "2i", 0.4062, 0.296, 0.9179], ["B", "2i", 0.4655, 0.2757, 0.5813], ["H", "2i", 0.0305, 0.6058, 0.0946], ["H", "2i", 0.0782, 0.9013, 0.2215], ["H", "2i", 0.1806, 0.0809, 1.0268], ["H", "2i", 0.0342, 0.3855, 0.6084], ["H", "2i", 0.199, 0.0683, 0.5213], ["H", "2i", 0.2959, 0.8679, 0.785], ["H", "2i", 0.3385, 0.7318, 0.3821], ["H", "2i", 0.4505, 0.3592, 0.0145], ["H", "2i", 0.4166, 0.5158, 0.7409], ["H", "2i", 0.4303, 0.688, 0.1827], ["H", "2i", 0.4604, 0.3369, 0.4699], ["H", "2i", 0.4401, 0.0028, 0.2321], ["H", "2i", 0.5081, 0.1192, 0.5806], ["H", "2i", 0.482, 0.1473, 0.9281]], "relaxed_in": "r²SCAN", "starting_structure": "a measured one from the Crystallography Open Database"}, "values": {"mean_charges_e": {"Cs": 0.9, "B": 0.87, "H": -0.62}, "charges_of_unlike_sites_e": {"B1": 0.56, "B2": 0.57, "B3": 0.43, "B4": 0.88, "B5": 0.86, "B6": 1.09, "B7": 0.92, "B8": 1.18, "B9": 1.3, "H1": -0.63, "H2": -0.61, "H3": -0.63, "H4": -0.64, "H5": -0.64, "H6": -0.66, "H7": -0.53, "H8": -0.61, "H9": -0.63, "H10": -0.64, "H11": -0.62, "H12": -0.62, "H13": -0.61, "H14": -0.64}, "mean_basin_volumes_Å3": {"Cs": 39.4, "B": 5.9, "H": 10.5}}, "ground_state": {"method": "r²SCAN", "program": "our DFT code", "energy_above_hull_meV_per_atom": 71, "magnetic_order": "none"}, "run_times": {"this_property": ["Our DFT code, r²SCAN single point with Bader charges (48 atoms, 84 k-points): 32 s on 16 vCPUs (AMD EPYC)."]}}